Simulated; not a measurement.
{"formula": "Sc3Zn3In2", "space_group": "Cmcm", "property": "Bader charges", "method": {"name": "r²SCAN, with Bader's analysis of the density", "program": "our DFT code", "known_error": "In our tests on over 100 crystals, our DFT code's and VASP's mean charges of an element differed by 0.01 e in the median, and by about 0.3 e at most, in perchlorates, where our DFT code's match a calculation with all the electrons."}, "notes": ["Sites are numbered by element in the order of the structure's list, and are given only where an element's atoms differ by 0.05 e or more.", "A Bader charge is not an oxidation state: in a salt it's usually smaller, and in an alloy it also counts how the atoms share the space.", "Our own script averages the atoms' charges, and gives any maximum of the density on a bond between two like atoms of a non-metal or metalloid to those atoms.", "Electrons between the atoms, as in an electride, count as an atom's unless the density has a maximum there."], "caution": "The crystal's structure or ground state is in some doubt; see the notes after the results.", "values": {"mean_charges_e": {"Sc": 1.47, "Zn": -0.96, "In": -0.77}, "charges_of_unlike_sites_e": {"Zn1": -1.37, "Zn2": -0.75}, "mean_basin_volumes_Å3": {"Sc": 13.3, "Zn": 22.1, "In": 26.8}}, "structure": {"cell": {"a": 4.258, "b": 10.801, "c": 13.922}, "sites": [["Sc", "4c", 0, 0.1503, 0.25], ["Sc", "8f", 0, 0.4327, 0.118], ["Zn", "4c", 0, 0.8757, 0.25], ["Zn", "8f", 0, 0.0947, 0.0443], ["In", "8f", 0, 0.2802, 0.5963]], "relaxed_in": "r²SCAN", "starting_structure": "a calculated one from the Alexandria database"}, "ground_state": {"method": "r²SCAN", "program": "our DFT code", "energy_above_hull_meV_per_atom": 91, "magnetic_order": "ferromagnetic", "kind_of_order_is_decided_in_this_method": false}, "notes_on_the_results": {"notes": ["The remaining notes are on the crystal's structure and ground state.", "The magnetic order is undecided, since the lowest states are too close to rank with confidence. DFT often gives a metal weak moments that the real one lacks, so this one's may not be real."]}, "run_times": {"this_property": ["Our DFT code, r²SCAN single point with Bader charges (16 atoms, 288 k-points, spin-polarised): 75 s on 16 vCPUs (Intel Xeon)."]}}